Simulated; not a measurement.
{"formula": "Rb2PbO3", "space_group": "Cmc2_1", "property": "Seebeck coefficient against doping and temperature", "of": {"carriers": "electrons"}, "method": {"name": "Boltzmann equation at a constant relaxation time, on HSE06's bands with spin–orbit coupling, as our own script fitted them to its levels and r²SCAN's", "program": "The DFT code and BoltzTraP2 26.3.1", "known_error": "In our only tests with gaps over 1 eV in r²SCAN, on three oxides and TiCoSb, whose gaps reach 2.2 eV, it fell short of all 14 measured coefficients, typically by a third."}, "notes": ["BoltzTraP2 interpolated the bands from 233 k-points that symmetry leaves distinct, and misses further points near the edges by about 2 meV.", "Each mass is that of one parabolic band with as many electrons and the same conductivity or Seebeck coefficient.", "The values without an axis are for grains of all orientations side by side.", "While one sign of carrier conducts, the coefficient depends on how the relaxation time changes with energy, and not on its length. The second set of values has scattering in proportion to the density of states, which in doped crystals missed measurements by more, nearly always falling short, and sometimes had the wrong sign.", "The highest power factor is sought among the dopings of 10¹⁷ to 10²¹ per cm³ that give the coefficient the carriers' own sign, and leave the Fermi level within 0.5 eV of the gap.", "Doping only moves the Fermi level in the static crystal's bands, which is crude at 10²¹ per cm³. Phonon drag and polarons are left out, and whether the crystal can be so doped or so heated isn't calculated.", "The remaining notes are on the crystal's structure and ground state.", "The gap in r²SCAN is typically 20 to 30% too narrow, by our tests."], "caution": "Some of these results are doubtful; see the notes after them.", "structure": {"cell": {"a": 10.932, "b": 7.411, "c": 6.048}, "sites": [["Rb", "8b", 0.1621, 0.1428, 0], ["Pb", "4a", 0, 0.4068, 0.4739], ["O", "4a", 0, 0.139, 0.4011], ["O", "8b", 0.1295, 0.5216, 0.2341]], "relaxed_in": "r²SCAN", "starting_structure": "a measured one from the Crystallography Open Database"}, "values": {"net_doping_per_cm3": [1e+18, 1e+19, 1e+20, 1e+21], "seebeck_coefficient_microvolt_per_K": {"300 K": [-399, -209, -68, null], "600 K": [-491, -296, -124, null], "900 K": [-546, -349, -166, null]}, "seebeck_coefficient_with_scattering_by_density_of_states_microvolt_per_K": {"300 K": [-347, -163, -39, null], "600 K": [-437, -244, -80, null], "900 K": [-489, -292, -113, null]}, "seebeck_coefficient_by_axis_microvolt_per_K": {"a": {"300 K": [-398, -208, -66, null], "600 K": [-489, -294, -121, null], "900 K": [-543, -346, -162, null]}, "b": {"300 K": [-398, -208, -67, null], "600 K": [-489, -294, -121, null], "900 K": [-542, -345, -162, null]}, "c": {"300 K": [-400, -210, -69, null], "600 K": [-493, -298, -126, null], "900 K": [-550, -354, -172, null]}}, "conductivity_over_relaxation_time_1e18_per_ohm_m_s": {"300 K": [0.058, 0.57, 5.3, null], "600 K": [0.055, 0.54, 5.1, null], "900 K": [0.051, 0.51, 4.8, null]}, "conductivity_over_relaxation_time_by_axis_1e18_per_ohm_m_s": {"a": {"300 K": [0.05, 0.5, 4.5, null], "600 K": [0.047, 0.47, 4.3, null], "900 K": [0.044, 0.44, 4.1, null]}, "b": {"300 K": [0.047, 0.47, 4.3, null], "600 K": [0.044, 0.44, 4.1, null], "900 K": [0.041, 0.41, 3.8, null]}, "c": {"300 K": [0.076, 0.75, 7.0, null], "600 K": [0.072, 0.72, 6.8, null], "900 K": [0.069, 0.69, 6.6, null]}}, "fermi_level_above_the_conduction_band_bottom_eV": {"300 K": [-0.05, 0.02, 0.15, null], "600 K": [-0.17, -0.04, 0.14, null], "900 K": [-0.3, -0.12, 0.11, null]}, "conductivity_mass_in_electron_masses": {"300 K": [0.49, 0.49, 0.53, null], "600 K": [0.52, 0.52, 0.55, null], "900 K": [0.55, 0.55, 0.58, null]}, "seebeck_mass_in_electron_masses": {"300 K": [0.48, 0.48, 0.5, null], "600 K": [0.49, 0.49, 0.5, null], "900 K": [0.5, 0.5, 0.51, null]}, "highest_power_factor_over_relaxation_time_1e10_W_per_m_K2_s": {"300 K": 2.9, "600 K": 7.8, "900 K": 14}, "doping_at_that_power_factor_per_cm3": {"300 K": 3e+19, "600 K": 8e+19, "900 K": 1e+20}, "seebeck_coefficient_at_that_power_factor_microvolt_per_K": {"300 K": -132, "600 K": -138, "900 K": -143}, "gap_of_these_bands_eV": 2.72}, "ground_state": {"method": "r²SCAN", "program": "dft", "energy_above_hull_meV_per_atom": 0, "magnetic_order": "none"}, "notes_on_the_results": {"notes": ["The bands are r²SCAN's, corrected by a fit to HSE06's own levels at 62 k-points. Near the edges the fit misses a point that is left out of it by about 19 meV, on average.", "The bands have a gap of 2.72 eV, against a gap of 1.90 eV in r²SCAN with spin–orbit coupling.", "Within 0.3 eV of their bottom, the conduction bands have minima at Γ (one valley). Near the valence band's top the fit misses one of HSE06's own levels by 95 meV.", "A null Seebeck coefficient at one doping is where the Fermi level would lie over 0.5 eV beyond the gap, which wasn't calculated."]}, "run_times": {"this_property": ["r²SCAN+SOC single point with band energies, 7 runs (12 atoms, 36 k-points): from 11 s (bands at 8 k-points) to 36 s (bands at 103 k-points) on 16 vCPUs (AMD EPYC), summing to 2.4 min.", "Gaussian-process model of a hybrid's correction to the bands, 5 runs: 1 to 4 s each on 4 vCPUs (AMD EPYC), summing to 13 s.", "HSE06+SOC single point with band energies, 4 runs (12 atoms, 3×3×3 k-mesh, light settings): from 2.0 min (bands at 12 k-points) to 2.7 min (bands at 18 k-points) on 16 vCPUs (AMD EPYC), summing to 9.2 min.", "BoltzTraP2, band interpolation and Boltzmann transport (12 atoms, 22 bands, 233 irreducible k-points): 23 s on 4 vCPUs (AMD EPYC).", "BoltzTraP2, band interpolation and search for valleys (12 atoms, 22 bands, 233 irreducible k-points): 13 s on 4 vCPUs (AMD EPYC).", "Together these used 3.2 vCPU-hours."]}}